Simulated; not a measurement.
{"formula": "Ta4FeP", "space_group": "P4/mcc", "property": "phonon spectrum", "method": {"name": "harmonic phonons by finite displacements in r²SCAN", "program": "The DFT code for the forces and phonopy 4.13 for the interpolation, with our own scripts for the force constants and sums", "known_error": "In our tests on crystals that r²SCAN makes magnetic metals, the highest optical frequency at Γ, without any longitudinal shift, was typically 4% from the measured one and at worst 19% (12 crystals), but it gave a stable ferromagnet (hcp Co) a large imaginary mode in two programs."}, "notes": ["The force constants are from frozen waves at 7 distinct wavevectors, on a superlattice that is at least 15 Å across.", "The electrons are smeared by 0.15 eV, which weakens any anomaly that comes from the Fermi surface.", "The sums over the modes are given whether or not the crystal survives to each temperature, and leave out anharmonicity, thermal expansion, the electrons' part and the spins' part.", "The k-points can move a metal's low modes far: in our tests a denser mesh raised one by half in one metal, and made a large imaginary one real in another.", "The spectrum is that of this magnetic state, and weak moments that the real metal lacks could hide an instability.", "An instability that the Fermi surface causes between the calculated wavevectors could be missed, as could a weak one to a uniform strain.", "The Debye temperature is that of a Debye spectrum with the same mean frequency, and can lie far from the usual one, which rests on the sound waves.", "The dispersion's lines are in the reciprocal axes of the conventional cell, and run from Γ up to the wave that doubles the primitive cell. A point with * is interpolated, which is least sure for the lowest branches, and can make a real mode imaginary.", "The values leave out spin–orbit coupling.", "The remaining notes are on the crystal's structure and ground state.", "A real form can lie above another if it is made at high pressure or temperature. DFT can also misrank two forms, as r²SCAN puts rutile above anatase, and hcp Co above bcc.", "r²SCAN puts the magnetic metals Cr, Fe and Co too low in energy beside many of their compounds, so one that has been made can seem unstable, most of all where that element is among its competing phases.", "r²SCAN can give a metal moments that are too large, or that the real one lacks, and can choose the wrong order."], "caution": "Some of these results are doubtful; see the notes after them.", "structure": {"cell": {"a": 6.153, "c": 4.949}, "sites": [["Ta", "8m", 0.159, 0.3335, 0], ["Fe", "2a", 0, 0, 0.25], ["P", "2c", 0.5, 0.5, 0.25]], "relaxed_in": "r²SCAN", "starting_structure": "a calculated one from the Materials Project"}, "values": {"has_imaginary_modes": false, "highest_frequency_cm-1": 363, "optical_frequencies_at_gamma_cm-1": [76, 76, 94, 102, 102, 114, 114, 119, 124, 129, 129, 137, 139, 139, 142, 145, 148, 159, 166, 168, 172, 181, 216, 216, 230, 230, 248, 284, 337, 337, 347, 347, 363], "frequencies_at_zone_boundary_cm-1": {"X": [63, 66, 67, 81, 101, 101, 103, 106, 106, 107, 119, 120, 127, 130, 130, 133, 139, 145, 148, 150, 159, 164, 166, 170, 177, 203, 209, 226, 228, 248, 281, 336, 341, 343, 346, 360], "Z": [76, 76, 76, 76, 104, 104, 111, 111, 111, 111, 120, 120, 127, 127, 127, 127, 130, 130, 143, 143, 161, 161, 173, 173, 224, 224, 224, 224, 235, 235, 308, 308, 333, 333, 333, 333], "R": [79, 79, 90, 90, 104, 104, 109, 109, 113, 113, 121, 121, 128, 128, 128, 128, 137, 137, 140, 140, 162, 162, 168, 168, 215, 215, 230, 230, 233, 233, 307, 307, 333, 333, 334, 334], "A": [80, 80, 92, 92, 95, 95, 95, 95, 117, 117, 117, 117, 122, 122, 123, 123, 146, 146, 148, 148, 160, 160, 160, 160, 223, 223, 223, 223, 237, 237, 304, 304, 333, 333, 333, 333], "M": [84, 86, 86, 87, 87, 90, 93, 97, 99, 123, 129, 129, 130, 131, 131, 138, 138, 142, 148, 148, 148, 159, 160, 173, 173, 204, 204, 234, 234, 247, 282, 339, 339, 343, 343, 359]}, "dispersion_cm-1": {"(ζ, 0, 0)": {"ζ = 0": [0, 0, 0, 76, 76, 94, 102, 102, 114, 114, 119, 124, 129, 129, 137, 139, 139, 142, 145, 148, 159, 166, 168, 172, 181, 216, 216, 230, 230, 248, 284, 337, 337, 347, 347, 363], "ζ = 1/4*": [37, 40, 67, 75, 88, 96, 99, 104, 106, 114, 120, 120, 122, 131, 136, 138, 142, 145, 146, 151, 156, 166, 168, 170, 179, 209, 212, 228, 229, 248, 283, 336, 339, 345, 347, 362], "ζ = 1/2": [63, 66, 67, 81, 101, 101, 103, 106, 106, 107, 119, 120, 127, 130, 130, 133, 139, 145, 148, 150, 159, 164, 166, 170, 177, 203, 209, 226, 228, 248, 281, 336, 341, 343, 346, 360]}, "(ζ, ζ, 0)": {"ζ = 0": [0, 0, 0, 76, 76, 94, 102, 102, 114, 114, 119, 124, 129, 129, 137, 139, 139, 142, 145, 148, 159, 166, 168, 172, 181, 216, 216, 230, 230, 248, 284, 337, 337, 347, 347, 363], "ζ = 1/4*": [51, 55, 83, 88, 88, 94, 99, 100, 106, 113, 116, 116, 130, 135, 136, 137, 138, 147, 147, 148, 156, 164, 166, 169, 177, 207, 208, 225, 234, 247, 282, 338, 339, 344, 346, 361], "ζ = 1/2": [84, 86, 86, 87, 87, 90, 93, 97, 99, 123, 129, 129, 130, 131, 131, 138, 138, 142, 148, 148, 148, 159, 160, 173, 173, 204, 204, 234, 234, 247, 282, 339, 339, 343, 343, 359]}, "(0, 0, ζ)": {"ζ = 0": [0, 0, 0, 76, 76, 94, 102, 102, 114, 114, 119, 124, 129, 129, 137, 139, 139, 142, 145, 148, 159, 166, 168, 172, 181, 216, 216, 230, 230, 248, 284, 337, 337, 347, 347, 363], "ζ = 1/4*": [43, 43, 79, 79, 79, 104, 104, 104, 108, 115, 115, 121, 126, 126, 134, 138, 138, 140, 142, 147, 155, 170, 172, 174, 194, 217, 217, 231, 231, 269, 272, 333, 333, 342, 342, 346], "ζ = 1/2": [76, 76, 76, 76, 104, 104, 111, 111, 111, 111, 120, 120, 127, 127, 127, 127, 130, 130, 143, 143, 161, 161, 173, 173, 224, 224, 224, 224, 235, 235, 308, 308, 333, 333, 333, 333]}}, "density_of_states": {"bin_width_cm-1": 20, "percent_of_modes": [0, 0, 1, 5, 9, 16, 16, 11, 9, 1, 6, 7, 2, 2, 1, 1, 9, 4, 0]}, "mean_frequency_cm-1": 173, "mean_frequency_by_element_cm-1": {"Ta": 127, "Fe": 213, "P": 317}, "debye_temperature_of_the_mean_frequency_K": 331, "widest_gap_cm-1": 0, "zero_point_energy_meV_per_atom": 32.1, "vibrational_free_energy_meV_per_atom": {"50 K": 32, "100 K": 28, "200 K": 9, "298 K": -20, "600 K": -153, "1000 K": -388}, "vibrational_entropy_J_per_K_mol_atoms": {"50 K": 3.1, "100 K": 11.0, "200 K": 24.1, "298 K": 33.1, "600 K": 49.9, "1000 K": 62.5}, "isochoric_heat_capacity_J_per_K_mol_atoms": {"50 K": 7.2, "100 K": 15.6, "200 K": 21.6, "298 K": 23.3, "600 K": 24.5, "1000 K": 24.8}, "isochoric_specific_heat_at_298_K_J_per_g_K": 0.172, "mean_on_site_force_constant_N_per_m": {"Ta": 188, "Fe": 155, "P": 189}, "rms_displacement_along_one_axis_at_298_K_Å": {"Ta": 0.059, "Fe": 0.064, "P": 0.062}, "rms_displacement_along_one_axis_at_0_K_Å": {"Ta": 0.029, "Fe": 0.039, "P": 0.043}, "rms_displacement_by_axis_at_298_K_Å": {"Ta": {"c": 0.061, "perpendicular to c": 0.058}, "Fe": {"c": 0.063, "perpendicular to c": 0.065}, "P": {"c": 0.063, "perpendicular to c": 0.062}}}, "ground_state": {"method": "r²SCAN", "program": "dft", "energy_above_hull_meV_per_atom": 148, "magnetic_order": "antiferromagnetic", "kind_of_order_is_decided_in_this_method": false}, "notes_on_the_results": {"notes": ["Those differ slightly, which adds to the error of any difference between the runs, and can by itself fail a check.", "The zone's boundary is listed only where a wave doubles the cell. The softest mode there has 94% of its kinetic energy on Ta, and moves the atoms mostly along c. Ta moves furthest.", "The spectrum has no gap wider than 6 cm⁻¹.", "The forces are those of its calculated antiferromagnetic order at 0 K.", "The remaining notes are on the crystal's structure and ground state.", "The crystal lies 148 meV per atom above another structure of this formula, one from our own calculations in space group P4/nbm.", "The magnetic order is undecided, since the lowest states are too close to rank with confidence."]}, "run_times": {"this_property": ["r²SCAN single point, 24 runs (spin-polarised): from 37 s (24 atoms, 256 k-points) to 5.9 min (48 atoms, 128 k-points) on 16 vCPUs (AMD EPYC), summing to 95 min.", "r²SCAN single point, 9 runs (96 atoms, 64 k-points, spin-polarised): 7.8 to 13 min each on 32 vCPUs, summing to 85 min.", "r²SCAN single point, 5 runs (48 atoms, 128 k-points, spin-polarised): 33 to 52 min each on 16 vCPUs, summing to 3.8 h.", "phonopy, phonon spectrum and thermal properties from given force constants (12 atoms): 1 s on 4 vCPUs (AMD EPYC).", "phonopy, phonon density of states from given force constants (12 atoms): 2 s on 4 vCPUs (AMD EPYC).", "phonopy, phonon dispersion from given force constants (12 atoms): 2 s on 4 vCPUs (AMD EPYC).", "Together these used 131 vCPU-hours."]}}